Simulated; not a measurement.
{"formula": "C7H5Cl2O2Re", "space_group": "P2_1/m", "property": "refractive index and optical absorption", "method": {"name": "r²SCAN+rVV10 by independent particles, moved to HSE06's gap, without excitons, local fields, phonons or spin–orbit coupling", "program": "dft", "known_error": "In our tests on three crystals of molecules or rare-gas atoms the refractive index was 6 to 9% too high, partly because their relaxed cells are denser than the measured ones."}, "notes": ["If p, d or f levels of Re form a band edge, spin–orbit coupling mixes them, which can brighten a weak or forbidden transition, though not one that parity forbids, and can shrink the spread between polarisations.", "The onsets rest on HSE06's gap, which is too narrow in such crystals, and leave out excitons, which lower a real edge and so take back much of that error, or reverse it. In our two tests, that gap lay 0.3 and 0.4 eV above the measured edge of absorption.", "Coordinates of k are in the reciprocal axes of the conventional cell.", "The remaining notes are on the crystal's structure and ground state.", "In a crystal of molecules, the gap in r²SCAN+rVV10 was typically 35 to 45% narrower than by G₀W₀ in our tests."], "structure": {"cell": {"a": 6.127, "b": 11.831, "c": 6.129, "beta": 106.59}, "sites": [["Re", "2e", 0.0247, 0.25, 0.4919], ["H", "2e", 0.632, 0.25, 0.6639], ["H", "4f", 0.098, 0.5656, 0.2395], ["H", "4f", 0.3364, 0.1367, 0.9259], ["C", "2e", 0.8152, 0.25, 0.7307], ["C", "4f", 0.0408, 0.6525, 0.2184], ["C", "4f", 0.1888, 0.1907, 0.8755], ["C", "4f", 0.1687, 0.6471, 0.7169], ["O", "4f", 0.2829, 0.585, 0.844], ["Cl", "4f", 0.3001, 0.1165, 0.418]], "relaxed_in": "r²SCAN+rVV10", "starting_structure": "a measured one from the Crystallography Open Database"}, "values": {"refractive_index_at_long_wavelengths": 1.93, "electronic_permittivity": 3.72, "refractive_index_at_589_nm": 1.99, "refractive_index_at_589_nm_by_polarisation": {"at 15° from a": 1.89, "along b": 2.02, "at 31° from c": 2.05}, "birefringence_at_long_wavelengths": 0.14, "birefringence_at_589_nm": 0.158, "abbe_number": 20, "onset_of_direct_absorption_at_1_per_μm_eV": 3.14, "onset_above_band_gap_eV": 0.29, "onset_of_direct_absorption_at_10_per_μm_eV": 4.27, "direct_absorption_at_589_nm_per_μm": 0, "efficiency_of_an_ideal_solar_cell_0.5_μm_thick_by_direct_absorption_percent": 2.2}, "ground_state": {"method": "r²SCAN+rVV10", "program": "dft", "energy_above_hull_meV_per_atom": 233, "magnetic_order": "none"}, "notes_on_the_results": {"notes": ["Every transition is moved up by 0.85 eV, which makes the least direct gap 3.09 eV, as in HSE06. The band gap in HSE06 is 2.85 eV, and without phonons nothing is absorbed between the two.", "The transition across r²SCAN+rVV10's least direct gap, at the zone-boundary point k = (0, 0, 0.5), is forbidden or nearly so: its Kane energy 2|p|²/m is under 0.01 eV. The first transition at that point whose mean Kane energy is 1 eV or more lies 2.36 eV higher.", "Some polarisation reaches 1 per μm at 3.12 eV, and at 4.26 eV all of them do, a spread of 1.14 eV. The first polarisation lies along b and the last nearly perpendicular to the bc plane, 90° apart. In between, the strongest absorption falls back to 0.68 per μm, at 3.56 eV.", "Up to 10 eV, the mean ε₂, smoothed by 0.1 eV, has 6 peaks, of which the lowest in energy and the most prominent are 0.35 at 3.3 eV, 6.4 at 5.8 eV, 4.5 at 7.0 eV and 3.7 at 8.2 eV.", "Sunlight (AM1.5G) offers 2.7 mA/cm² above the band gap of 2.85 eV, of which a film 500 nm thick on a mirror, with no reflection at its front, absorbs 1.0 by direct transitions. With only the radiative loss of a perfect absorber with that gap, a film's efficiency would be 2.2%.", "The remaining notes are on the crystal's structure and ground state.", "Its volume ends 7% smaller than in the measured structure from which it began. The calculation leaves out thermal and zero-point expansion."]}, "run_times": {"this_property": ["HSE06 single point with band energies (34 atoms, 20 k-points, bands at 6 k-points): 44 s on 16 vCPUs (Intel Xeon).", "r²SCAN+rVV10 single point with independent-particle optics (34 atoms, 48 k-points, 179 bands, k·p interpolation between the k-points): 26 s on 16 vCPUs (AMD EPYC).", "r²SCAN+rVV10 single point with independent-particle optics (34 atoms, 48 k-points, 1 k-point for the optics, 57 empty bands): 28 s on 16 vCPUs (Intel Xeon).", "Together these used 26 vCPU-minutes."]}}